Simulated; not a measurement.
{"formula": "Sr3Ag2Fe2O5S2", "space_group": "I4/mmm", "property": "magnetic ground state among collinear orders", "method": {"name": "r²SCAN", "program": "dft", "known_error": "On insulators without a U in our tests, it told rightly whether a magnet has a net moment or is an antiferromagnet in 124 of 135, missed measured ordered moments by 0.4 μB on average, and gave an order to 9 of 22 that really have none. Its competing phases and elements may have used any of our builds. Put on one zero, their energies agreed within 0.13 meV per atom in nine of ten, but about one magnetic run in fifty ended in another state."}, "notes": ["The moments are spins alone, and a site's is that within a sphere whose radius is about 0.4 of its atom's shortest bond."], "caution": "Some of these results are doubtful; see the notes after them.", "values": {"magnetic_order": "antiferromagnetic", "kind_of_order_is_decided_in_this_method": true, "net_moment_μB_per_formula_unit": 0.0, "site_moments_μB": {"Fe": [3.59, -3.59]}, "list_of_orders": [{"order": "the ground state's order (spins opposed in all of the Fe–Fe pairs at 3.79 Å, all at 3.96 Å and half at 10.40 Å)", "energy_meV_per_magnetic_atom": -361}, {"order": "spins opposed in all of the Fe–Fe pairs at 3.79 Å, half at 3.96 Å and half at 10.40 Å", "energy_meV_per_magnetic_atom": -257}, {"order": "spins opposed in none of the Fe–Fe pairs at 3.79 Å, all at 3.96 Å and half at 10.40 Å", "energy_meV_per_magnetic_atom": -253}, {"order": "spins opposed in all of the Fe–Fe pairs at 3.79 Å, none at 3.96 Å and all at 10.40 Å", "energy_meV_per_magnetic_atom": -143}, {"order": "parallel spins", "energy_meV_per_magnetic_atom": 0}]}, "structure": {"cell": {"a": 3.954, "c": 27.646}, "sites": [["Ag", "4d", 0, 0.5, 0.25], ["Sr", "2a", 0, 0, 0], ["Sr", "4e", 0, 0, 0.1339], ["Fe", "4e", 0, 0, 0.4325], ["O", "2b", 0, 0, 0.5], ["O", "8g", 0, 0.5, 0.0766], ["S", "4e", 0, 0, 0.3157]], "relaxed_in": "r²SCAN", "starting_structure": "a calculated one from the Alexandria database"}, "ground_state": {"method": "r²SCAN", "program": "dft", "energy_above_hull_meV_per_atom": 27}, "notes_on_the_results": {"notes": ["By their coarse meshes of k-points, the list's energies can be several meV off.", "Spins are opposed in all of the Fe–Fe pairs at 3.73 Å and in all at 3.95 Å. The pairs that O bridges at over 140° are Fe–O–Fe at 3.73 Å (180°) and 3.95 Å (166°), all opposed.", "This is the lowest state found from nine collinear starts. The list's distances and energies, per Fe, are from rougher runs with fewer k-points, on the structure relaxed from parallel spins. With the two compared states relaxed and with the full k-points, this state lies 370 meV per Fe below parallel spins. The list leaves out further states, from −142 up. In the list, the states at −143 and 0 are metals.", "Without a U, the gap in r²SCAN of a compound with moments on an open d shell can be several times too narrow."]}}